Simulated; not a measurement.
{"material": "amorphous Sn₀.₇Si₀.₃O₂ on GaN", "family": "amorphous insulators on GaN and silicon carbide", "design": {"channel": "GaN", "host": "Sn", "guest": "Si", "share": 0.3, "nitrogen": 0}, "what": "one cell of amorphous Sn₀.₇Si₀.₃O₂", "formula": "Sn26O74Si11", "method": "Quenched from the melt with the learned potential PET-MAD, which also gave the vibrations, and relaxed with its cell in r²SCAN (our DFT code). The gap with vibrations is from one snapshot, so its difference from the gap at rest is noisy. A gap is at Γ. It passes over one filled level for every 20 anions, and up to as many empty ones that are spread over fewer than ten atoms. The optical permittivity is from r²SCAN in VASP.", "check_against_measurements": {"summary": "Barriers for holes were compared with 18 photoemission values from three groups, mostly of simple oxides on GaN. A change of insulator within one group's values was 0.63 eV off, against 1.03 eV for predicting no change, but among the metal oxides alone it was hardly better than predicting no change. Barriers for electrons failed the same check (1.6 eV off, no better than no change), and oxynitrides, the interface's own dipole and the other properties are unchecked.", "properties": {"barrier for holes": {"bar": "missed, with an error in a change of 0.63 eV, where 0.5 was allowed and predicting no change gives 1.03", "least_change_taken_as_resolved": "0.65 eV"}}, "failed": {"barrier for electrons": "an error in a change of 1.63 eV, against a bar of 0.50 and 1.60 for predicting no change"}}, "known_limit": "Against 12 measured cases on GaN and SiC, ten of this method's conduction edges were within about 0.8 eV, as often high as low. MgO's was about 3 eV too low, and that of an oxide of Al and Ti 1.5 eV too high. So a change in the barrier for electrons between insulators was no better than predicting none.", "caveats": ["By our own rule, a cell is partly crystallised if its cations' strongest Bragg peak is over half a perfect crystal's. Glassy ones have 0.15 to 0.4 of it, and some lie between.", "The hybrid's gaps of these glasses can miss those of real films by about 2 eV either way. Silica's is 9.9 eV against a measured 8.9 (Afanas'ev and Stesmans, 2000), and MgO's barriers on GaN are 2.3 eV for holes and 0.1 for electrons, against a measured 1.2 and 2.8 (Supardan and colleagues, 2019)."], "quench_ps": 14.4, "partly_crystallised": false, "density_g_cm3": 4.667, "optical_permittivity_zz": 3.271, "gap_ev": {"r2scan": 2.254, "hse06": 3.308, "dielectric_dependent_pbe0": 4.58, "dielectric_dependent_pbe0_with_vibrations": 4.138}, "cations": {"Si": {"anions_around": 4.182, "median_bond_angstrom": 1.643}, "Sn": {"anions_around": 5.462, "median_bond_angstrom": 2.049}}, "largest_force_left_ev_angstrom": 0.033, "structure_from_learned_potential": {"lattice_angstrom": [[11.839, 0.0, 0.0], [0.0, 11.839, 0.0], [0.0, 0.0, 11.839]], "sites_fractional": [["Si", 0.2677, 0.1917, 0.6031], ["O", 0.2488, 0.9137, 0.6716], ["Sn", 0.3746, 0.6487, 0.6668], ["O", 0.3011, 0.4807, 0.609], ["O", 0.9333, 0.7275, 0.5901], ["Si", 0.6342, 0.5947, 0.7372], ["Si", 0.4998, 0.2134, 0.1283], ["O", 0.8808, 0.5963, 0.2668], ["O", 0.4132, 0.5689, 0.9767], ["O", 0.8826, 0.7831, 0.7979], ["O", 0.6587, 0.8781, 0.726], ["Sn", 0.7561, 0.1899, 0.283], ["Sn", 0.6208, 0.717, 0.473], ["O", 0.2822, 0.7499, 0.3273], ["O", 0.02, 0.9782, 0.7987], ["O", 0.1127, 0.8806, 0.5006], ["O", 0.512, 0.5565, 0.6981], ["O", 0.1626, 0.6407, 0.1068], ["O", 0.6997, 0.7666, 0.2988], ["Si", 0.3417, 0.4167, 0.4949], ["O", 0.5925, 0.1692, 0.5853], ["O", 0.4499, 0.3798, 0.2677], ["Si", 0.0283, 0.3282, 0.2252], ["Sn", 0.2178, 0.6065, 0.9511], ["O", 0.7191, 0.4969, 0.7846], ["O", 0.4821, 0.7475, 0.3699], ["O", 0.0145, 0.3139, 0.092], ["O", 0.1332, 0.2562, 0.2765], ["O", 0.1778, 0.4462, 0.9029], ["O", 0.274, 0.4351, 0.1479], ["Sn", 0.448, 0.4749, 0.1137], ["Sn", 0.7306, 0.6294, 0.2086], ["O", 0.2726, 0.6978, 0.5309], ["O", 0.6871, 0.9522, 0.1128], ["O", 0.3091, 0.7621, 0.964], ["Sn", 0.2677, 0.4075, 0.767], ["Sn", 0.7368, 0.0964, 0.5518], ["O", 0.2915, 0.5862, 0.7939], ["Sn", 0.6898, 0.9323, 0.2873], ["O", 0.1401, 0.905, 0.0207], ["O", 0.9156, 0.1356, 0.9467], ["O", 0.791, 0.1976, 0.1094], ["Sn", 0.8767, 0.2996, 0.9996], ["Si", 0.9816, 0.5461, 0.3373], ["O", 0.5966, 0.1988, 0.2244], ["O", 0.7895, 0.3857, 0.6171], ["Si", 0.2236, 0.9504, 0.5411], ["Sn", 0.4807, 0.7219, 0.9278], ["Sn", 0.8853, 0.0711, 0.7897], ["Sn", 0.2904, 0.3073, 0.2581], ["O", 0.6952, 0.6694, 0.6352], ["Sn", 0.4142, 0.7796, 0.217], ["O", 0.1948, 0.2721, 0.6858], ["O", 0.4726, 0.4529, 0.4842], ["Sn", 0.7979, 0.8204, 0.6473], ["Sn", 0.5164, 0.2168, 0.7263], ["Sn", 0.2245, 0.5763, 0.2482], ["O", 0.3356, 0.9083, 0.4701], ["Sn", 0.8477, 0.3543, 0.4649], ["O", 0.2062, 0.088, 0.5353], ["O", 0.5181, 0.927, 0.249], ["O", 0.842, 0.1864, 0.4537], ["O", 0.5559, 0.8916, 0.9235], ["O", 0.4235, 0.7865, 0.7734], ["O", 0.6532, 0.2853, 0.7904], ["O", 0.2649, 0.4478, 0.3812], ["O", 0.6046, 0.5171, 0.196], ["O", 0.9091, 0.3073, 0.2931], ["O", 0.8315, 0.0331, 0.2458], ["O", 0.714, 0.8526, 0.4984], ["O", 0.5004, 0.3295, 0.0534], ["O", 0.4154, 0.3326, 0.7848], ["O", 0.9309, 0.556, 0.8725], ["Sn", 0.3802, 0.9593, 0.7588], ["O", 0.7411, 0.0222, 0.8792], ["O", 0.5305, 0.0464, 0.7842], ["Sn", 0.5762, 0.444, 0.3539], ["O", 0.5218, 0.7682, 0.0874], ["O", 0.6742, 0.062, 0.3947], ["O", 0.7876, 0.4333, 0.0445], ["O", 0.3258, 0.2778, 0.5069], ["O", 0.4668, 0.7431, 0.5576], ["O", 0.8693, 0.336, 0.8361], ["O", 0.1043, 0.605, 0.6476], ["O", 0.3231, 0.9808, 0.9111], ["O", 0.8209, 0.1897, 0.6898], ["O", 0.3899, 0.6086, 0.2094], ["O", 0.8402, 0.988, 0.6356], ["O", 0.0965, 0.718, 0.8707], ["Si", 0.2711, 0.8914, 0.0006], ["Sn", 0.8281, 0.0347, 0.0657], ["O", 0.5141, 0.1146, 0.0322], ["O", 0.3742, 0.186, 0.1858], ["O", 0.9016, 0.8921, 0.0315], ["O", 0.0831, 0.638, 0.3688], ["Sn", 0.0148, 0.8609, 0.9178], ["O", 0.6726, 0.5749, 0.4008], ["Sn", 0.7779, 0.5571, 0.9352], ["Si", 0.6313, 0.9578, 0.8288], ["Sn", 0.0948, 0.7161, 0.5223], ["Si", 0.7748, 0.321, 0.7386], ["O", 0.7569, 0.6724, 0.0527], ["O", 0.3681, 0.1247, 0.6761], ["O", 0.6269, 0.6643, 0.8595], ["O", 0.3482, 0.9115, 0.1158], ["Si", 0.3646, 0.7734, 0.4499], ["O", 0.0601, 0.4638, 0.2566], ["O", 0.7058, 0.3395, 0.3707], ["Sn", 0.9849, 0.6516, 0.7525], ["Sn", 0.521, 0.9581, 0.08], ["O", 0.9464, 0.4856, 0.4545]]}, "structure_after_r2scan": {"lattice_angstrom": [[11.789, 0.236, -0.169], [0.236, 11.573, 0.114], [-0.169, 0.114, 11.952]], "sites_fractional": [["Si", 0.2588, 0.196, 0.5938], ["O", 0.2487, 0.9103, 0.6629], ["Sn", 0.3742, 0.6515, 0.6647], ["O", 0.3019, 0.4832, 0.6049], ["O", 0.9297, 0.7304, 0.593], ["Si", 0.6357, 0.5879, 0.7359], ["Si", 0.5093, 0.2092, 0.1284], ["O", 0.8689, 0.5858, 0.2663], ["O", 0.4168, 0.5671, 0.9756], ["O", 0.8777, 0.7777, 0.8023], ["O", 0.6519, 0.8769, 0.7279], ["Sn", 0.7679, 0.1882, 0.289], ["Sn", 0.615, 0.7138, 0.4793], ["O", 0.2763, 0.7527, 0.3182], ["O", 0.013, 0.9776, 0.8003], ["O", 0.1013, 0.8833, 0.4995], ["O", 0.5145, 0.5521, 0.6935], ["O", 0.1618, 0.6458, 0.0985], ["O", 0.6989, 0.7598, 0.3042], ["Si", 0.3391, 0.4205, 0.491], ["O", 0.584, 0.1754, 0.5812], ["O", 0.4576, 0.3771, 0.2703], ["Si", 0.0334, 0.3274, 0.2288], ["Sn", 0.2259, 0.6067, 0.9493], ["O", 0.727, 0.4864, 0.7827], ["O", 0.475, 0.7396, 0.3709], ["O", 0.0174, 0.3121, 0.0965], ["O", 0.145, 0.255, 0.2795], ["O", 0.178, 0.4497, 0.8968], ["O", 0.2775, 0.4361, 0.1454], ["Sn", 0.4518, 0.4745, 0.1172], ["Sn", 0.7263, 0.6398, 0.1931], ["O", 0.2673, 0.6972, 0.5241], ["O", 0.6954, 0.9414, 0.1245], ["O", 0.3132, 0.766, 0.9612], ["Sn", 0.2595, 0.4119, 0.7589], ["Sn", 0.7356, 0.108, 0.5557], ["O", 0.2933, 0.5897, 0.7902], ["Sn", 0.6911, 0.9313, 0.3023], ["O", 0.143, 0.9127, 0.017], ["O", 0.9158, 0.1238, 0.9588], ["O", 0.7992, 0.1947, 0.1186], ["Sn", 0.8784, 0.294, 0.0053], ["Si", 0.9796, 0.5468, 0.3359], ["O", 0.6079, 0.1847, 0.2234], ["O", 0.7914, 0.3936, 0.6156], ["Si", 0.2131, 0.9528, 0.5349], ["Sn", 0.4846, 0.7212, 0.9289], ["Sn", 0.8769, 0.0781, 0.7979], ["Sn", 0.2991, 0.3061, 0.2579], ["O", 0.6946, 0.6691, 0.6411], ["Sn", 0.4146, 0.7815, 0.2159], ["O", 0.1865, 0.2813, 0.673], ["O", 0.4714, 0.4467, 0.4849], ["Sn", 0.7917, 0.8218, 0.6509], ["Sn", 0.5124, 0.2201, 0.7217], ["Sn", 0.2228, 0.5824, 0.2434], ["O", 0.3215, 0.9123, 0.459], ["Sn", 0.8512, 0.3585, 0.4684], ["O", 0.1923, 0.0936, 0.5307], ["O", 0.5201, 0.925, 0.2511], ["O", 0.8503, 0.1867, 0.4617], ["O", 0.561, 0.8869, 0.9268], ["O", 0.4271, 0.7866, 0.7733], ["O", 0.6468, 0.2918, 0.7844], ["O", 0.2663, 0.4595, 0.3747], ["O", 0.6056, 0.525, 0.2034], ["O", 0.9181, 0.3038, 0.2976], ["O", 0.8379, 0.0223, 0.2581], ["O", 0.7051, 0.852, 0.4969], ["O", 0.5119, 0.3305, 0.0569], ["O", 0.4053, 0.3277, 0.7874], ["O", 0.9365, 0.5455, 0.8668], ["Sn", 0.3766, 0.9624, 0.7528], ["O", 0.7388, 0.0194, 0.8817], ["O", 0.5253, 0.0497, 0.7872], ["Sn", 0.5773, 0.4477, 0.3603], ["O", 0.5291, 0.7594, 0.092], ["O", 0.6807, 0.068, 0.4002], ["O", 0.786, 0.4349, 0.0398], ["O", 0.3171, 0.2798, 0.4977], ["O", 0.4596, 0.7495, 0.5569], ["O", 0.8682, 0.3194, 0.8406], ["O", 0.105, 0.6007, 0.6481], ["O", 0.3184, 0.9882, 0.9009], ["O", 0.8136, 0.1958, 0.6902], ["O", 0.3875, 0.6114, 0.203], ["O", 0.8313, 0.9889, 0.6431], ["O", 0.0984, 0.7181, 0.8696], ["Si", 0.2737, 0.8994, 0.994], ["Sn", 0.8333, 0.0255, 0.0803], ["O", 0.5209, 0.1119, 0.031], ["O", 0.3834, 0.1847, 0.1821], ["O", 0.91, 0.8803, 0.0428], ["O", 0.0722, 0.6461, 0.3662], ["Sn", 0.0146, 0.861, 0.9225], ["O", 0.6711, 0.564, 0.4294], ["Sn", 0.787, 0.5626, 0.9314], ["Si", 0.6294, 0.9569, 0.8308], ["Sn", 0.0874, 0.715, 0.5209], ["Si", 0.7687, 0.3357, 0.7413], ["O", 0.7651, 0.6827, 0.0434], ["O", 0.3628, 0.1253, 0.6664], ["O", 0.6291, 0.651, 0.8605], ["O", 0.3548, 0.9163, 0.1076], ["Si", 0.3552, 0.7739, 0.4443], ["O", 0.0613, 0.467, 0.255], ["O", 0.7112, 0.3393, 0.3693], ["Sn", 0.9887, 0.6507, 0.7532], ["Sn", 0.5307, 0.9528, 0.0824], ["O", 0.9553, 0.4835, 0.4544]]}, "run_times": ["r²SCAN and HSE06 on the channel's crystal in our DFT code (4 atoms): 11 s on 16 vCPUs (Intel Xeon).", "melt, quench and vibrations of the glass with PET-MAD, 6 runs (111 atoms): 2,125 to 2,832 s each on 4 vCPUs (AMD EPYC).", "r²SCAN relaxation of the glass in our DFT code, 6 runs (111 atoms): 274 to 1,076 s each on 16 vCPUs (AMD EPYC, Intel Xeon).", "levels of the glass in our DFT code, once with HSE06 and twice with dielectric-dependent PBE0, 6 runs (111 atoms): 330 to 627 s each on 16 vCPUs (AMD EPYC, Intel Xeon).", "melt and quench of the insulator on the channel with PET-MAD, 10 runs (297 atoms): 1,332 to 1,778 s each on 16 vCPUs (AMD EPYC).", "r²SCAN relaxation of the stack in our DFT code, 10 runs (387 atoms): 446 to 1,909 s each on 16 vCPUs (AMD EPYC, Intel Xeon)."]}